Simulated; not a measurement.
{"formula": "TiSiO4", "space_group": "F-43m", "property": "point defect", "of": {"defect": "interstitial Si"}, "method": {"name": "DD-RSH-CAM supercell at one k-point, with the atoms held where r²SCAN left them after a search in PBEsol, and corrected for its size", "program": "Our DFT code for the hybrid's energies, with VASP 6.6.1 for the search and the defect's orbitals, our DFT code for the band gap and the permittivities, and pydefect 0.10.1 for the correction", "known_error": "This sort of defect wasn't checked systematically, but donors' levels deeper than 0.1 eV were 0.4 eV from measured ones on average, and anion vacancies' 0.2 eV. Those checks against measurement, and any on this hybrid's levels in the notes, took its energies from VASP, and weren't repeated with our DFT code's, which are used here."}, "notes": ["Each charge's spin was chosen at a k-point that splits degenerate levels, and in PBEsol unless another came close there, so a higher one may be the true one. Only its likeliest places were calculated, so a lower one may have been missed. Only the nearest neighbours are listed, so longer bonds may be left out.", "The remaining notes are on the crystal's structure and ground state.", "In a wide-gap oxide of Ti, V, Nb, Ta, Mo or W, the gap in r²SCAN is typically 0 to 15% below the measured edge of absorption, by our tests."], "caution": "Some of these results are doubtful; see the notes after them.", "values": {"host_band_gap_eV": 9.48, "stable_charges": [2, 1, 0], "further_charges_may_be_stable": true, "transition_levels": [{"charges": "+2/+1", "above_valence_band_eV": 3.41, "below_conduction_band_eV": 6.07}, {"charges": "+1/0", "above_valence_band_eV": 7.74, "below_conduction_band_eV": 1.74}]}, "structure": {"cell": {"a": 7.89}, "sites": [["Ti", "4a", 0, 0, 0], ["Si", "4c", 0.25, 0.25, 0.25], ["O", "16e", 0.1316, 0.1316, 0.1316]], "relaxed_in": "r²SCAN", "starting_structure": "a calculated one from the Alexandria database"}, "ground_state": {"method": "r²SCAN", "program": "our DFT code", "energy_above_hull_meV_per_atom": 85, "magnetic_order": "none"}, "notes_on_the_results": {"notes": ["Charges from +4 to 0 were calculated, in a supercell of 48 atoms whose images lie 11.2 Å apart. There, at one mean-value k-point, away from Γ, VASP relaxed 20 defect structures with PBEsol, and then, with r²SCAN, the best at each charge that the defect held. A relaxation stops, often at its first step in the second functional, once it is predicted to gain under 4 meV more in the first or 8 meV in the second, and that gain is counted. One that runs out of steps may have up to 50 meV left. The size correction (after Kumagai and Oba) uses a static permittivity of 4.7.", "VASP then ran DD-RSH-CAM on three of the defect's structures and on the perfect cell, with the atoms held. Those are the states that were stable in r²SCAN or might become so, and the hybrid hasn't tested any other charge. The valence-band top is the perfect cell's highest level, moved by r²SCAN's step from its k-point to the true top, and the gap of 9.5 eV is DD-RSH-CAM's by our DFT code. DD-RSH-CAM's share of exact exchange falls from 100% at short range to 41% at long range, which is the inverse of the crystal's electronic permittivity, and is half way between at 0.4 Å. Where a band edge is made of d levels whose shell isn't full, DD-RSH-CAM's gap can be far too wide: by 1 to 3 eV in the monoxides from MnO to NiO (Liu et al., 2020, J. Phys.: Condens. Matter 32, 015502). In our tests it is 0.7 eV too wide in TiO₂, whose shell is empty, and in LiCoO₂, whose cobalt has no moment, it is 6.5 eV where HSE06 gives 4.2. Our DFT code then ran each of VASP's DD-RSH-CAM supercells again, with its own PAW files, starting from VASP's spins, and sought no other spin. The hybrid's energies and forces, the potentials for its size corrections and the perfect cell's levels are all our DFT code's. VASP's runs give only the shapes and heights of the defect's orbitals, which decide whether a state counts, and the atoms' shares of the spin.", "As the Fermi level rises through the gap, the defect's charge goes from +2 to +1, then 0. (+2/+1) lies 3.41 eV above the valence-band top and 6.07 eV below the conduction-band bottom. (+1/0) lies 7.74 eV above the valence-band top and 1.74 eV below the conduction-band bottom. No negative state was found to be stable in the gap.", "Counting from the valence-band top, the study from r²SCAN's energies, in HSE06's gap of 5.9 eV, has (+2/+1) at 2.37 eV; (+1/0) at 4.40 eV. That puts (+2/+1) 3.49 eV and (+1/0) 1.45 eV below HSE06's conduction-band bottom. That study's figures are by VASP.", "At a charge of +2, it has 2 O at 1.76 Å. At a charge of +1, with one unpaired electron and 95% of the atoms' spin on one Ti, it has 2 O at 1.71 Å. At a charge of 0, it has 2 O at 1.86 Å, and 2 O atoms have moved 0.7 to 0.8 Å away from it.", "At a charge of 0, DD-RSH-CAM leaves a force of 1.8 eV/Å, net of any in the perfect cell, on an atom, so that state might gain up to some tenths of an eV by relaxing.", "At a charge of 0 at least one starting structure didn't settle, or rearranged the whole cell, and is left out. No run was made at a negative charge, since the search stops where PBEsol shows no level of the defect's own for more electrons, so such a state isn't ruled out."]}, "run_times": {"this_property": ["Our DFT code, r²SCAN DFPT permittivity and Born charges with their ground state (6 atoms, 4×4×4 k-mesh, further k-points of its own for the field's response): 7 s on 4 vCPUs (Intel Xeon Platinum 8488C).", "Our DFT code, RPA@r²SCAN dielectric matrix at one q-point with its ground state (6 atoms, 4 k-points, 1,102 empty bands, 150 eV screening cutoff): 9 s on 16 vCPUs (AMD EPYC).", "Our DFT code, DD-RSH-CAM single point (6 atoms, 4×4×4 k-mesh): 11 s on 16 vCPUs (AMD EPYC).", "Our DFT code, r²SCAN single point (6 atoms, 4×4×4 k-mesh): 4 s on 4 vCPUs (AMD EPYC).", "Our DFT code, HSE06 single point (6 atoms, 4×4×4 k-mesh): 13 s on 16 vCPUs (AMD EPYC).", "Our DFT code, r²SCAN single point with band energies (6 atoms, 6×6×6 k-mesh, bands at 4 k-points): 5 s on 4 vCPUs (AMD EPYC).", "Our DFT code, r²SCAN DFPT Γ-point phonons, permittivity and Born charges with their ground state (6 atoms, 4×4×4 k-mesh, further k-points of its own for the field's response): 20 s on 4 vCPUs (AMD EPYC).", "pydefect, finite-size charge corrections, 19 runs: 2 to 3 s each on 4 vCPUs, summing to 39 s.", "Our DFT code, DD-RSH-CAM single point of a supercell, 4 runs (1 k-point): from 2.2 min (49 atoms) to 11 min (49 atoms, spin-polarised) on 4 vCPUs (Intel Xeon), summing to 19 min.", "Its runs, timed or not, include those on the perfect crystal, and the semilocal search for the defect's structures."]}}